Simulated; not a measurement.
{"material": "BiTeI (I–Bi–Te from the bottom) on BiTeI (Te–Bi–I from the bottom), antiparallel", "series": ["One layer on BiTeI (Te–Bi–I from the bottom), antiparallel, on a common lattice: the upper layer changes", "BiTeI (I–Bi–Te from the bottom) on one layer, antiparallel, on a common lattice: the lower layer changes", "Bilayers of one compound, octahedral (T), in which one layer is the mirror image of the other: the compound changes"], "method": "Plane-wave PAW DFT in VASP, with static nuclei and a dipole correction, for a free-standing stack. It's relaxed in r²SCAN+rVV10 at 380 eV and 9×9 k-points, and again in each of rev-vdW-DF2, optB86b-vdW and LDA, on that method's own lattice. The lattice is the lone layer's. HSE06-D3(BJ) gives single points on the r²SCAN+rVV10 structures, at 350 eV and 6×6 k-points. The RPA is a single point on PBEsol's orbitals at the r²SCAN+rVV10 structures, at 350 eV and 6×6 k-points in a cell 22 Å high, extrapolated from a response of up to 150 eV, without its long-wave term. Levels are generalised Kohn–Sham ones, on the mesh and the lines of symmetry, or for HSE06 on its mesh and at the main method's edges and valleys. Spin–orbit coupling is left out unless it's named, and starts with spin were tried in r²SCAN+rVV10. Each layer's type of structure is assumed, and it may never have been made in that form. The whole upper layer is shifted along the cell's long diagonal, and at each shift only its mean place in the plane is held. Each stacking keeps its symmetry, which in the hollows is threefold. Barriers and stresses are read from a Fourier series through those energies and slopes. Real bilayers switch by moving their walls, so the barrier gives no coercive field. The FFT grids are set by hand, so that compared runs share them, and VASP warns wherever one is under its accurate size.", "definitions": "In the eclipsed stacking the facing anions lie over each other, and the hollow ones are a third and two thirds of the cell's long diagonal from it. A stacking's letters are its planes' sites from the bottom, with capitals for the anions and a space between layers. Two layers are parallel if the sites run the same way from the first plane of each to its second. The binding energy is against the layers alone on the same lattice, per area of one interface, and a spacing is between the facing planes of atoms. The potential's step is the electrostatic potential in the vacuum above less that below, and so is positive where the dipole points up. An electron's vacuum level is that much higher below than above. The polarisation is the dipole per area, which is ε₀ times the step. The moved electrons are those that cross the middle of a gap as the layers are put together.", "known_errors": ["Against measurements, r²SCAN+rVV10's mean absolute error, as a share of their mean, is 16% for the steps of BN's and four dichalcogenides' parallel stacks of 2 to 6 layers (chiefly Wang et al., arXiv:2108.07659, and Cao et al., arXiv:2407.20303; 14 values, mostly too low; 18% in changes between like cases, with 13 of 16 the right way; mark met); 2.8% for a BN bilayer's steps up to 1.7 GPa (arXiv:2609.30491; 5 values, mostly too high; 13% in changes between like cases, with 10 of 10 the right way; mark met); 6% for the splittings at K between the layers of WSe₂ (2 values; 36% in changes between like cases, with 1 of 1 the right way; mark met); 7% for bilayers' shear modes (10 values, mostly too low; 29% in changes between like cases, with 4 of 4 the right way; mark met); 6% for their breathing modes (7 values, mostly too low; 48% in changes between like cases, with 5 of 5 the right way; mark met); 51% for a shear wall's width in WS₂ (Weston et al., arXiv:1911.12664, who don't define it; 1 value, too high; mark missed); 0.3% for hexagonal layers' lattice constants, against their bulk crystals' (11 values, mostly too high; 2.2% in changes between like cases, with 53 of 53 the right way; mark met); 1.6% for the distances between layers' middles, against their bulk crystals' (13 values, mostly too high; 3.4% in changes between like cases, with 67 of 67 the right way; mark met). The marks are our own, and were set beforehand.", "Barriers and binding energies weren't checked against measurements. In an early sample of these bilayers, the bridge's energy differs from the RPA's by 6% (40 cases, and 30% at worst) in r²SCAN+rVV10, and by 77% (40 cases, mostly above, and 124% at worst) in HSE06-D3(BJ). Neither the RPA nor HSE06-D3(BJ) has its own spacings, on which that energy depends steeply.", "The LDA has no long-range dispersion. Its binding energies in an early sample of bilayers differ from r²SCAN+rVV10's by 34% (144 cases, mostly below, and 50% at worst).", "In an early sample, Quantum ESPRESSO differs from VASP by 7% (47 cases, mostly below, and at worst −9.9 against +1.9 mV) in the step, and 11% (56 cases, mostly below, and 18% at worst) in the bridge's energy. Each such percentage is the sum of the differences' sizes over the sum of the values'. A later case can differ by more than the sample's worst.", "A Janus layer's own step differs between the codes through Quantum ESPRESSO's potentials, which were made for PBE. In one MoSSe layer its step is 11% under VASP's with PseudoDojo's and 5% over with SG15's, while harder potentials move VASP's by under 2%.", "Band edges and gaps weren't checked against measurements. These methods' gaps, HSE06's included, are usually under a free layer's quasiparticle gap.", "That coupling would move an edge on those atoms by tenths of an eV, and usually narrow the gap."], "layers_from_the_bottom": [{"layer": "BiTeI (Te–Bi–I from the bottom)", "structure": "octahedral (T)", "r²SCAN+rVV10": {"own_lattice_constant_A": 4.352, "strain_percent": 0.0, "size_of_its_own_step_V": 0.38}}, {"layer": "BiTeI (I–Bi–Te from the bottom)", "structure": "octahedral (T)", "r²SCAN+rVV10": {"own_lattice_constant_A": 4.352, "strain_percent": 0.0, "size_of_its_own_step_V": 0.38}}], "symmetry": "The two hollow stackings are each other's mirror images, with the same energy and opposite dipoles. So only the first is listed, and the bridge and the eclipsed stacking have no vertical dipole.", "lattice_constant_A": {"r²SCAN+rVV10": 4.352, "rev-vdW-DF2": 4.354, "optB86b-vdW": 4.341, "LDA": 4.281}, "binding_energy_in_the_lower_hollow_meV_per_A2": {"r²SCAN+rVV10": 12.56, "LDA": 9.53}, "stackings": {"first hollow": {"sites": "AbC AcB", "spacing_A": {"r²SCAN+rVV10": 3.362, "rev-vdW-DF2": 3.289, "optB86b-vdW": 3.292, "LDA": 3.116}, "potential's_step_mV": {"r²SCAN+rVV10": 2.4, "rev-vdW-DF2": 6.1, "optB86b-vdW": 5.7, "LDA": 8.2, "HSE06-D3(BJ)": 3.8}, "upward_force_left_on_the_upper_layer_eV_per_A_per_cell": {"HSE06-D3(BJ)": -0.09}, "electrons_moved_up_1e12_per_cm2": {"r²SCAN+rVV10": [-0.1]}, "rise_of_the_mean_potential_at_the_atoms_between_the_layers_mV": {"r²SCAN+rVV10": 2.4, "rev-vdW-DF2": 6.0, "optB86b-vdW": 5.8, "LDA": 8.1, "HSE06": 3.9}, "shear_mode_of_rigid_layers_per_cm": {"r²SCAN+rVV10": 10.2, "rev-vdW-DF2": 10.4, "optB86b-vdW": 10.4, "LDA": 11.5}, "breathing_mode_of_rigid_layers_per_cm": {"r²SCAN+rVV10": 20.8, "rev-vdW-DF2": 20.9, "optB86b-vdW": 20.9, "LDA": 23.3}, "gap_eV": {"r²SCAN+rVV10": 1.73, "rev-vdW-DF2": 1.41, "optB86b-vdW": 1.443, "LDA": 1.329, "HSE06": 1.978}, "valence_and_conduction_edges_against_the_vacuum_above_eV": {"r²SCAN+rVV10": [-5.775, -4.045], "rev-vdW-DF2": [-5.694, -4.284], "optB86b-vdW": [-5.643, -4.2], "LDA": [-5.634, -4.306], "HSE06": [-5.936, -3.958]}, "their_places": {"r²SCAN+rVV10": ["0.24 of the way from Γ to K, with 49% and 51% on the layers from the bottom", "Γ, with 50% and 50% on the layers from the bottom"], "HSE06": ["0.24 of the way from Γ to K, with 50% and 50% on the layers from the bottom", "Γ, with 50% and 50% on the layers from the bottom"]}}, "bridge": {"sites": "midway between the hollows", "energy_over_the_first_hollow_meV_per_cell": {"r²SCAN+rVV10": 16.54, "LDA": 18.85, "HSE06-D3(BJ)": 25.6, "RPA@PBEsol": 15.74}, "spacing_A": {"r²SCAN+rVV10": 3.495, "LDA": 3.262}, "upward_force_left_on_the_upper_layer_eV_per_A_per_cell": {"HSE06-D3(BJ)": -0.087}}, "eclipsed": {"sites": "AbC CbA", "energy_over_the_first_hollow_meV_per_cell": {"r²SCAN+rVV10": 76.18, "LDA": 72.65, "HSE06-D3(BJ)": 118.41}, "spacing_A": {"r²SCAN+rVV10": 4.069, "rev-vdW-DF2": 3.986, "optB86b-vdW": 3.978, "LDA": 3.849}, "upward_force_left_on_the_upper_layer_eV_per_A_per_cell": {"HSE06-D3(BJ)": -0.066}}}, "sliding_between_the_hollows": {"change_in_the_step_from_the_first_to_the_second_mV": {"r²SCAN+rVV10": -4.9, "rev-vdW-DF2": -12.3, "optB86b-vdW": -11.4, "LDA": -16.3, "HSE06-D3(BJ)": -7.6}, "half_the_change_in_polarisation_pC_per_m": {"r²SCAN+rVV10": 0.021, "rev-vdW-DF2": 0.054, "optB86b-vdW": 0.051, "LDA": 0.072, "HSE06-D3(BJ)": 0.034}, "methods_agree_on_that_change's_sign": "yes", "barrier_from_the_lower_hollow_meV_per_cell": {"r²SCAN+rVV10": 16.54, "LDA": 18.85}, "barrier_from_the_lower_hollow_meV_per_A2": {"r²SCAN+rVV10": 1.008, "LDA": 1.187}, "largest_shear_stress_out_of_the_lower_hollow_MPa": {"r²SCAN+rVV10": 204.0, "LDA": 249.0}}, "lone_wall_between_opposite_domains": {"model": "These are worked out from each method's sliding curve and the layer's stiffness, by the continuum Frenkel–Kontorova model of two flat sheets that share the strain, and not from a cell with a wall in it. A shear wall runs along the slip, and a tensile one across it. The width is the slip over its steepest gradient.", "layer's_C11_and_C12_N_per_m": {"r²SCAN+rVV10": [31.5, 8.8], "rev-vdW-DF2": [28.5, 8.0], "optB86b-vdW": [28.8, 8.2], "LDA": [29.6, 8.6]}, "shear_wall's_energy_eV_per_nm": {"r²SCAN+rVV10": 0.45, "rev-vdW-DF2": 0.444, "optB86b-vdW": 0.445, "LDA": 0.468}, "shear_wall's_width_nm": {"r²SCAN+rVV10": 3.33, "rev-vdW-DF2": 3.05, "optB86b-vdW": 3.03, "LDA": 2.9}, "tensile_wall's_energy_eV_per_nm": {"r²SCAN+rVV10": 0.75, "rev-vdW-DF2": 0.74, "optB86b-vdW": 0.744, "LDA": 0.786}, "tensile_wall's_width_nm": {"r²SCAN+rVV10": 5.55, "rev-vdW-DF2": 5.09, "optB86b-vdW": 5.07, "LDA": 4.87}}, "r²SCAN+rVV10_along_the_long_diagonal": {"shift_from_the_eclipsed_stacking_A": [0.0, 1.256, 2.513, 3.141, 3.769], "energy_meV_per_cell": [76.18, 49.14, 0.0, 9.54, 16.54], "spacing_A": [4.069, 3.776, 3.362, 3.439, 3.495], "potential's_step_mV": [0.0, 0.6, 2.4, 1.5, 0.0]}, "r²SCAN+rVV10_structure_in_the_first_hollow": {"cell_A": [[3.7691, -2.1761, 0.0], [3.7691, 2.1761, 0.0], [0.0, 0.0, 25.0]], "fractional_positions": {"Te": "0.0000 0.0000 0.2810; 0.3333 0.3333 0.7190", "Bi": "0.3333 0.3333 0.3496; 0.6667 0.6667 0.6504", "I": "0.6667 0.6667 0.4328; 0.0000 0.0000 0.5672"}}, "run_times": ["r²SCAN+rVV10 relaxation in VASP, 7 runs (3 to 6 atoms): 69 to 400 s each on 8 vCPUs (AMD EPYC, Intel Xeon).", "r²SCAN+rVV10 relaxation in VASP, 4 runs (6 atoms): 279 to 526 s each on 16 vCPUs (AMD EPYC, Intel Xeon).", "r²SCAN+rVV10 single point and bands in VASP (6 atoms): 218 s on 16 vCPUs (AMD EPYC).", "r²SCAN+rVV10 single points in VASP, 2 runs (6 atoms): 171 to 577 s each on 8 vCPUs (AMD EPYC).", "rev-vdW-DF2 relaxation in VASP, 9 runs (3 to 6 atoms): 40 to 420 s each on 8 vCPUs (AMD EPYC, Intel Xeon).", "rev-vdW-DF2 single point and bands in VASP (6 atoms): 119 s on 8 vCPUs (AMD EPYC).", "rev-vdW-DF2 single point and bands with spin–orbit coupling in VASP (6 atoms): 415 s on 16 vCPUs (AMD EPYC).", "rev-vdW-DF2 single points in VASP (6 atoms): 262 s on 8 vCPUs (AMD EPYC).", "optB86b-vdW relaxation in VASP, 9 runs (3 to 6 atoms): 72 to 353 s each on 8 vCPUs (AMD EPYC, Intel Xeon).", "optB86b-vdW single point and bands in VASP (6 atoms): 138 s on 8 vCPUs (Intel Xeon).", "optB86b-vdW single points in VASP (6 atoms): 236 s on 8 vCPUs (AMD EPYC).", "LDA relaxation in VASP, 9 runs (3 to 6 atoms): 19 to 469 s each on 8 vCPUs (AMD EPYC, Intel Xeon).", "LDA single point and bands in VASP (6 atoms): 115 s on 8 vCPUs (AMD EPYC).", "LDA single points in VASP (6 atoms): 228 s on 8 vCPUs (AMD EPYC).", "HSE06-D3(BJ) single point in VASP, 3 runs (6 atoms): 224 to 454 s each on 32 vCPUs (AMD EPYC, Intel Xeon).", "r²SCAN+rVV10 single points with spin in VASP (6 atoms): 494 s on 8 vCPUs (Intel Xeon).", "r²SCAN+rVV10 single points of the layers, together and alone, in VASP (6 atoms): 410 s on 8 vCPUs (AMD EPYC).", "RPA single point on PBEsol's orbitals in VASP, 2 runs (6 atoms): 9,847 to 20,393 s each on 32 vCPUs (AMD EPYC, Intel Xeon)."]}